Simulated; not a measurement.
{"formula": "CoAlSi", "space_group": "P2_1/m", "property": "pair of antisites", "of": {"defect": "Al and Si on each other's sites", "charge": 0}, "method": {"name": "r²SCAN supercell, relaxed in a fixed cell", "program": "dft", "known_error": "It wasn't checked against measurement; in our tests larger cells changed it by up to 0.52 eV, and may change it by more where the two atoms aren't neighbours or leave their sites."}, "notes": ["Two nearby atoms of unlike elements, from among Al, Co and Si, were exchanged in a supercell of 72 atoms that repeats every 9.5 Å, and all atoms were relaxed in the fixed cell.", "The remaining notes are on the crystal's structure and ground state.", "r²SCAN puts the magnetic metals Cr, Fe and Co too low in energy beside many of their compounds, so one that has been made can seem unstable, most of all where that element is among its competing phases."], "values": {"energy_to_exchange_two_nearby_atoms_eV": 0.23}, "structure": {"cell": {"a": 4.54, "b": 3.862, "c": 4.836, "beta": 108.68}, "sites": [["Co", "2e", 0.1217, 0.25, 0.3876], ["Al", "2e", 0.1496, 0.25, 0.8988], ["Si", "2e", 0.6208, 0.25, 0.399]], "relaxed_in": "r²SCAN", "starting_structure": "a calculated one from the Alexandria database"}, "ground_state": {"method": "r²SCAN", "program": "dft", "energy_above_hull_meV_per_atom": 67, "magnetic_order": "none"}, "notes_on_the_results": {"notes": ["The cheapest pair is Al–Si (2.67 Å), whose exchange takes 0.23 eV.", "The mean distance to the atoms that were nearest to each site goes from 2.49 to 2.41 Å with Si on Al's site (4 Co and 1 Al, which end at 2.30 to 2.74 Å) and from 2.30 to 2.38 Å with Al on Si's site (4 Co).", "A learned potential (PET-OMat) gave DFT its first guesses, and found no other low minimum by pushing the atoms around this pair, leaving aside any in which it goes back. Also relaxed: Al–Si (2.80 Å), 0.04 eV higher. Further pairs were relaxed only with that potential, which puts Co–Si (2.25 Å), Co–Si (2.29 Å), Co–Si (2.32 Å) and 3 more higher, though it can misrank them."]}, "run_times": {"this_property": ["The learned potential PET-OMat, relaxations of a supercell with an antisite pair (72 atoms, 8 defect positions): 40 s on 16 vCPUs (AMD EPYC).", "r²SCAN relaxation in a fixed cell, 3 runs (72 atoms, 18 k-points): from 47 s (5 steps) to 67 s (6 steps) on 16 vCPUs (AMD EPYC), summing to 2.8 min.", "r²SCAN single point, 7 runs: from 30 s (6 atoms, 2,160 k-points) to 5.0 min (72 atoms, 180 k-points) on 16 vCPUs (AMD EPYC), summing to 14 min.", "r²SCAN single point (6 atoms, 216 k-points): 6 s on 4 vCPUs (AMD EPYC).", "Together these used 4.8 vCPU-hours.", "Its runs, timed or not, include those on the perfect crystal."]}}